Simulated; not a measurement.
{"formula": "SnS", "space_group": "Pnma", "property": "the electronic and static permittivities, Born charges and optical vibrations at Γ", "method": {"name": "the dielectric response, starting from the crystal as relaxed in r²SCAN+rVV10", "program": "our DFT code", "run_in": "r²SCAN+rVV10", "as_run": ["Our DFT code calculated the response to a field by perturbation theory in r²SCAN, and the vibrations at Γ from displacements in r²SCAN+rVV10, for the relaxed crystal."], "by_quantity": ["birefringence: r²SCAN, of the electrons alone, at long wavelengths; in size", "electronic permittivity: r²SCAN", "refractive index: r²SCAN, of the electrons alone, at long wavelengths"], "in_general": "Perturbation theory gives the electronic permittivity and, except in most magnets, the Born charges. Where it can't take the ground state's functional, another stands in. Harmonic vibrations give the ions' part. Against measurements, r²SCAN's electronic permittivity was typically 5% off (HSE06's 2%), at worst 31% high or 66% low, and the top frequency 3%. Across 120 crystals, r²SCAN's static permittivity was typically 4% off below 20, and 21% above. Our DFT code gives the electrons' response and force constants. A repeat uses VASP. Our own scripts take slopes where runs give only forces or Berry phases, impose symmetry and sum rules, find the modes, and apply Gonze and Lee's formulas.", "caveats": ["In our tests r²SCAN's ε∞ was 7% above measurement in GaAs, but 29% in Cu₂O, whose band edge has d states."]}, "notes": ["Our DFT code calculated the response to a field by perturbation theory in r²SCAN, and the vibrations at Γ from displacements in r²SCAN+rVV10, for the relaxed crystal."], "caution": "Some of these results are doubtful; see the notes after them.", "structure": {"cell": {"a": 11.177, "b": 3.956, "c": 4.444}, "sites": [["Sn", "4c", 0.1186, 0.25, 0.1289], ["S", "4c", 0.3501, 0.25, 0.0154]], "relaxed_in": "r²SCAN+rVV10", "starting_structure": "a measured one from the Crystallography Open Database"}, "values": {"electronic_permittivity": "12.46 (in r²SCAN)", "static_permittivity": 27.6, "refractive_index": "3.53 (in r²SCAN)", "birefringence": "0.279 (in r²SCAN)", "lowest_optical_vibration_at_Γ_in_cm⁻¹": 42, "highest_vibration_at_Γ_without_the_longitudinal_shift_in_cm⁻¹": 292, "highest_vibration_at_Γ_with_the_longitudinal_shift_in_cm⁻¹": 292}, "notes_on_the_results": {"notes": ["Electronic permittivity ε∞, with the ions held: 12.58 along a, 13.38 along b and 11.41 along c, with a mean of 12.46. Well below the gap and above the vibrations, the mean gives a refractive index of 3.530, and the birefringence is 0.279. Light that passes straight through the layers has indices of 3.378 and 3.658, which differ by 0.279. In r²SCAN, whose gaps are usually too narrow, the least direct gap is only 1.26 eV, so the index and the figures that follow from it may be too large. In our tests r²SCAN's ε∞ was 7% above measurement in GaAs, but 29% in Cu₂O, whose band edge has d states.", "Born charges in e, as means over directions: Sn +3.48 (principal values +2.98, +3.73 and +3.73), S −3.48 (principal values −4.13, −3.73 and −2.58).", "Static permittivity, with the ions free and the cell held: 27.3 along a, 32.7 along b and 22.9 along c, with a mean of 27.6. For a field straight across the layers it is 27.3. Of the 15.2 that the ions add to the mean, 6.45 comes from the vibration at 169 cm⁻¹ (kinetic energy 79% S and 21% Sn), 4.41 from that at 192 cm⁻¹ (79% S and 21% Sn) and 1.58 from that at 197 cm⁻¹ (72% S and 28% Sn). The lowest vibration that adds 0.1 or more is at 75 cm⁻¹ (89% Sn and 11% S), and adds 0.16. The polar vibrations' mean frequency, weighted by what each adds and taken over inverse squares, is 165 cm⁻¹.", "Optical vibrations at Γ, without the longitudinal shift, run from 42 to 292 cm⁻¹, and number 21. The lowest one's kinetic energy is 86% Sn and 14% S, and the highest one's 82% S and 18% Sn. With the field that a long polar wave brings, the polar vibrations reach 287 cm⁻¹ at most, so the highest frequency is still the 292 of one that isn't polar."], "on_the_method": {"caveats": ["In r²SCAN, whose gaps are usually too narrow, the least direct gap is only 1.26 eV, so the index and the figures that follow from it may be too large."]}}, "run_times": {"this_calculation": ["Our DFT code, r²SCAN+rVV10 finite-difference Γ-point phonons with their ground state (8 atoms, 120 k-points): 2.0 min on 16 vCPUs (Intel Xeon).", "Our DFT code, r²SCAN DFPT permittivity and Born charges with their ground state (8 atoms, 120 k-points, 1,024-point non-uniform k-mesh for the field's response in a reduced basis): 3.4 min on 16 vCPUs (AMD EPYC).", "Together these used 87 vCPU-minutes."]}}